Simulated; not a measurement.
{"formula": "C32H30Cl2N6Pd", "space_group": "C2", "property": "spin–orbit splittings at the band edges", "method": {"name": "r²SCAN with spin–orbit coupling", "program": "dft", "known_error": "In our tests on 11 semiconductors with no atom heavier than tellurium, r²SCAN's split-off energies were typically 5% under the measured ones (in Carrier and Wei, arXiv:cond-mat/0403409), while its gaps are usually too narrow, and its spin splittings have had only one test against measurement (Sakano et al., arXiv:1205.3005)."}, "notes": ["The bands, and so the gap, were made self-consistent with spin–orbit coupling, with no atom moved.", "Coordinates of k are in the reciprocal axes of the conventional cell.", "The remaining notes are on the crystal's structure and ground state.", "In a crystal of molecules, the gap in r²SCAN+rVV10 was typically 35 to 45% narrower than by G₀W₀ in our tests."], "structure": {"cell": {"a": 16.347, "b": 8.274, "c": 11.9, "beta": 116.8}, "sites": [["N", "4c", 0.1691, 0, 0.0588], ["N", "4c", 0.1759, 0.1821, 0.1831], ["N", "4c", 0.2207, 0.1226, 0.1245], ["H", "4c", -0.0015, 0.3772, 0.8938], ["H", "4c", 0.0246, 0.54, 0.4294], ["H", "4c", 0.0466, 0.9307, 0.3103], ["H", "4c", 0.0653, 0.015, 0.6139], ["H", "4c", 0.0651, 0.6016, 0.2567], ["H", "4c", 0.1093, 0.4604, 0.8193], ["H", "4c", 0.1237, 0.6406, 0.6461], ["H", "4c", 0.143, 0.2806, 0.6769], ["H", "4c", 0.1387, 0.8688, 0.897], ["H", "4c", 0.164, 0.3883, 0.2728], ["H", "4c", 0.1918, 0.3438, 0.4814], ["H", "4c", 0.206, 0.7475, 0.3002], ["H", "4c", 0.2383, 0.8048, 0.0302], ["H", "4c", 0.2421, 0.8836, 0.7613], ["H", "4c", 0.2413, 0.9894, 0.954], ["Pd", "2a", 0, 0.8044, 0], ["C", "4c", 0.0121, 0.2979, 0.8314], ["C", "4c", 0.0124, 0.0466, 0.2827], ["C", "4c", 0.0323, 0.1486, 0.2046], ["C", "4c", 0.0504, 0.0945, 0.6749], ["C", "4c", 0.0749, 0.3448, 0.7889], ["C", "4c", 0.0861, 0.6086, 0.449], ["C", "4c", 0.0941, 0.2437, 0.7103], ["C", "4c", 0.0921, 0.9764, 0.0738], ["C", "4c", 0.0972, 0.0996, 0.1568], ["C", "4c", 0.1091, 0.6405, 0.3522], ["C", "4c", 0.1419, 0.6633, 0.5702], ["C", "4c", 0.1892, 0.7244, 0.3771], ["C", "4c", 0.1992, 0.9098, 0.9793], ["C", "4c", 0.2186, 0.3122, 0.2744], ["C", "4c", 0.222, 0.7484, 0.5954], ["C", "4c", 0.2458, 0.7775, 0.4985], ["Cl", "4c", 0.1152, 0.6008, 0.0654]], "relaxed_in": "r²SCAN+rVV10", "starting_structure": "a measured one from the Crystallography Open Database"}, "values": {"r²SCAN_gap_without_the_coupling_eV": 3.25, "r²SCAN_gap_with_the_coupling_eV": 3.19, "valence_top_at": "near k = (0.06, 0.61, −0.17)", "conduction_bottom_at": "near k = (0.17, 0, −0.5)", "valence_spin_splitting_meV": 9, "conduction_spin_splitting_meV": 5, "conduction_spin_splitting_coefficient_α_eV_Å": "under 0.05"}, "ground_state": {"method": "r²SCAN+rVV10", "program": "dft", "energy_above_hull_meV_per_atom": 236, "magnetic_order": "none"}, "notes_on_the_results": {"notes": ["Without the coupling, the valence edge at the zone-boundary point k = (0, 0, 0.5) has three levels within 219 meV. With it, the second pair of levels there lies 113 meV lower than the first, and the third 324 meV lower. The closest fit to one threefold level has a split-off energy of 216 meV. That doesn't count as a value, since without the coupling another level lies only 54 meV beyond them, and may be among those pairs.", "Without the coupling, the conduction edge isn't a threefold level that lies clear of the other bands, so it gets no split-off energy.", "Spins at the valence edge: the band's two branches lie 9.0 meV apart. The edge is a valley away from the k-points at which time reversal makes them meet, so it has no linear coefficient.", "Spins at the conduction edge: the band's two branches lie 4.9 meV apart. The edge lies 0.072 Å⁻¹ from the zone-boundary point k = (0, 0, 0.5), where time reversal makes them meet, and 2.8 meV lower than the band there. Near that point they have no splitting that is linear in k, or one with a coefficient under 0.05 eV Å. The fit gives about 0.038, which is too small to be resolved here."]}, "run_times": {"this_property": ["r²SCAN single point, 2 runs (71 atoms): 17 s (16 k-points) and 32 s (60 k-points) on 16 vCPUs (Intel Xeon).", "r²SCAN single point with band energies, 2 runs (71 atoms, 16 k-points): 53 s (bands at 53 k-points) and 60 s (bands at 51 k-points) on 16 vCPUs (Intel Xeon).", "r²SCAN+SOC single point with band energies (71 atoms, 16 k-points, with a search for the band edges over many further k-points): 3.9 min on 16 vCPUs (Intel Xeon).", "Together these used 1.8 vCPU-hours."]}}